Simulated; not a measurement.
{"formula": "Y6SbSe5", "space_group": "C2/m", "property": "electric field gradients and quadrupole couplings", "method": {"name": "r²SCAN+rVV10", "program": "dft", "known_error": "In our tests on 74 crystals, 83 quadrupole couplings of various elements lay typically 10% from the measured ones, and within 25% four times in five, though small ones can be far off."}, "notes": ["Spin–orbit coupling is left out, which can move the gradients at and beside Sb. In our tests it moved some heavy elements' by next to nothing, and Bi's in Bi₂Se₃ by over half."], "caution": "Some of these results are doubtful; see the notes after them.", "structure": {"cell": {"a": 7.124, "b": 12.336, "c": 7.135, "beta": 109.5}, "sites": [["Y", "4i", 0.2551, 0, 0.7417], ["Y", "8j", 0.2424, 0.3297, 0.7381], ["Sb", "2a", 0, 0, 0], ["Se", "2d", 0, 0.5, 0.5], ["Se", "4g", 0, 0.3324, 0], ["Se", "4h", 0, 0.1631, 0.5]], "relaxed_in": "r²SCAN+rVV10", "starting_structure": "a calculated one from the Alexandria database"}, "values": {"sites": null}, "ground_state": {"method": "r²SCAN+rVV10", "program": "dft", "energy_above_hull_meV_per_atom": 5, "magnetic_order": "none"}, "notes_on_the_results": {"notes": ["The gradients are for atoms at rest. Vzz is the tensor's principal value of largest size, in 10²¹ V/m², and η its asymmetry. C_Q is the size of eQVzz/h, for ¹²¹Sb, which has spin 5/2 and Q = −543 mb (Stone, IAEA, INDC(NDS)-0833, 2021). A site's number counts its element's sites in the structure's order. None is given as a value, since a gradient at Sb didn't settle.", "The gradient at Sb didn't settle, since its Vzz of about −0.49 changes by 0.16 on a coarser mesh of k-points.", "Vzz at other sites: Y1 −3.23, Y2 −3.11, Se1 +2.36, Se2 +1.75, Se3 +1.40.", "At another element's site that isn't called unsure, a coarser mesh of k-points may change the gradient by up to a quarter, or by 0.04 × 10²¹ V/m² where it is small."]}, "run_times": {"this_property": ["r²SCAN+rVV10 single point with electric field gradients, 2 runs (12 atoms): 17 s (288 k-points) and 31 s (9×9×9 k-mesh) on 16 vCPUs (AMD EPYC)."]}}